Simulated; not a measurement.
{"material": "amorphous SiO₂/largely crystalline HfO₂ with an oxide layer of 50% La and 50% Pa", "family": "dipole layers between amorphous silica and largely crystalline hafnia", "design": {"dopant": "La", "codopant": "Pa", "share": 50}, "added_cations_1e14_per_cm2": {"La": 3.63, "Pa": 3.63}, "method": "Learned potentials made this structure. NEP89 quenched the two films, and PET-MAD relaxed them, and then, with every mass set to 25 u, melted the middle of the stack at 5000 K, held it at 3200 K for 4.5 ps, cooled it to 1400 K in 9 ps and then to 100 K, and relaxed it. r²SCAN at 500 eV (PAW, Γ point, dipole correction) then relaxed it for up to 12 steps, towards 0.12 eV/Å. Atoms tagged 0 stayed where the potentials put them, and those tagged 2 moved as one body. The undoped stacks' and crystalline oxides' values were calculated beforehand in the DFT code, with the same PAW files. A threshold shift is the vacuum step of a blank, which is the same stack with a layer of HfO₂, less this stack's.", "check_against_measurements": "This method missed its check: for six elements, differences between mean shifts were 0.32 V off, where 0.25 was allowed and predicting no change gives 0.44. That supports a large change's direction, and not its size. The other quantities are unchecked. No measured shift was compared for Pa.", "limits": "There is no silicon channel, gate metal or fixed charge, and the layer was put at the interface by hand. The potentials have no explicit long-range electrostatics. PET-MAD's energies favour large dipoles more than r²SCAN's do, so it probably exaggerates differences between layers. The slab's free faces can set its gap. The melt's height is fixed by an assumed volume for each oxide, which the added thickness mostly repeats.", "note": "This is one small glass. Its step scatters from glass to glass by 0.6 to 1.2 V, depending on the layer, so only the mean of many is a prediction. A state's shares are as the DFT code divides it among the atoms, and another division would give other shares.", "zero_of_the_shifts": "The blank only adds HfO₂ to HfO₂, which should shift nothing, yet its vacuum step lies 0.26 ± 0.05 V from that of the stack with no layer, for an unknown cause. So the zero of these shifts is unsure by about that much, and those from the blank were mostly more negative than the measured ones.", "threshold_shift_of_all_cells_V": {"mean": -0.387, "standard_error": 0.07, "cells": 128, "mean_from_the_stack_with_no_layer": -0.122}, "r2SCAN": {"vacuum_step_hafnia_less_silica_eV": -2.365, "slab_gap_eV": 2.819, "highest_filled_state_shares": {"O": 0.94, "Si": 0.03, "Hf": 0.0, "La": 0.03, "Pa": 0.0}, "lowest_empty_state_shares": {"O": 0.12, "Si": 0.0, "Hf": 0.01, "La": 0.0, "Pa": 0.87}, "threshold_shift_V": 0.421, "largest_force_left_eV_per_angstrom": 0.747, "dopants": {"La": {"effective_coordination_number": 4.86, "oxygen_bond_angstrom": 2.393, "share_of_its_oxygens_on_Si": 0.39, "share_of_its_oxygens_on_Hf": 0.39}, "Pa": {"effective_coordination_number": 5.4, "oxygen_bond_angstrom": 2.186, "share_of_its_oxygens_on_Si": 0.2, "share_of_its_oxygens_on_Hf": 0.6}}, "Si_O_Si_bridges": 43, "oxygens_on_one_Si": 10, "O_O_bonds": 0}, "structure_from_the_learned_potentials": {"cell_angstrom": [10.5, 10.5, 30.0], "elements": "O O O O O Si Si O Si Si Si Si O O O O O O Si O O O Si O Si Si O Si Si O O O O O O Si O O O O Si O O O O Si Si Si O O O Si Si Si O O O O O O O Si O O O Si O O Si Si O O Hf Hf O Hf Hf O Hf O O O O O Hf O O O O Hf O O Hf Hf Hf Hf Hf O Hf O O Hf Hf O O O O O O O O Hf O O Hf O Hf O O O O O Hf O O Hf O O O O O Hf O O O O Hf O Hf O O O Hf O O La O La O O Pa O La O O La Pa O O O O Pa O O O O Pa O", "tags": "111000101010110100111100010011000101110011101011010100111101110001110000212121122211121111122121111122212111222222222221211111122122211121121222111111111111111111111111", "positions_angstrom": [[8.417, 10.396, 10.704], [1.778, 8.165, 10.623], [10.319, 6.821, 11.797], [3.056, 2.138, 5.425], [9.836, 2.84, 7.717], [6.588, 8.017, 8.674], [9.464, 5.446, 11.847], [6.633, 6.939, 7.47], [3.018, 8.324, 9.602], [5.746, 5.693, 6.982], [5.764, 2.282, 11.354], [9.728, 3.36, 6.163], [10.047, 8.633, 9.707], [8.951, 8.2, 16.149], [7.892, 8.933, 8.52], [2.968, 0.886, 10.725], [4.562, 0.267, 6.592], [6.863, 2.815, 7.657], [6.903, 7.068, 11.644], [1.922, 3.343, 9.866], [10.233, 9.296, 12.231], [6.43, 7.333, 10.106], [1.737, 2.535, 6.258], [1.404, 1.349, 7.334], [3.181, 6.99, 6.838], [1.14, 4.808, 10.041], [0.522, 5.616, 8.666], [4.098, 9.515, 7.458], [0.246, 8.22, 11.103], [3.771, 10.198, 13.031], [2.936, 9.624, 8.61], [5.341, 8.984, 8.348], [10.031, 4.957, 6.288], [1.415, 2.205, 12.241], [1.696, 6.51, 6.436], [1.738, 1.937, 10.683], [4.094, 8.897, 10.739], [0.222, 6.757, 18.414], [3.284, 7.019, 8.472], [5.412, 4.876, 8.343], [3.955, 0.426, 14.49], [0.496, 1.316, 9.854], [4.933, 3.072, 12.525], [1.871, 3.975, 7.027], [8.235, 0.105, 13.467], [6.883, 3.196, 6.063], [10.162, 4.266, 14.695], [1.367, 2.016, 13.848], [3.531, 8.483, 6.336], [1.079, 3.529, 14.402], [0.426, 2.668, 5.302], [4.049, 10.379, 11.434], [5.512, 3.273, 8.458], [0.095, 1.511, 8.29], [10.231, 4.464, 10.818], [9.451, 4.724, 13.308], [2.233, 5.577, 10.928], [0.264, 9.438, 19.176], [6.562, 4.777, 5.933], [5.458, 0.668, 11.316], [7.735, 8.342, 12.204], [8.98, 9.786, 9.3], [9.449, 0.382, 8.192], [4.343, 6.039, 6.257], [8.344, 2.953, 5.455], [8.621, 9.72, 12.188], [5.309, 2.948, 9.977], [5.617, 6.686, 12.525], [0.892, 5.282, 7.128], [4.426, 1.811, 6.216], [4.299, 2.592, 7.639], [5.72, 2.302, 5.367], [7.401, 1.763, 24.268], [0.492, 3.008, 20.563], [2.148, 0.619, 24.687], [9.225, 5.544, 19.219], [3.9, 1.769, 24.267], [5.739, 9.395, 21.038], [9.062, 0.112, 19.285], [2.145, 5.873, 24.695], [0.397, 3.022, 22.688], [9.148, 8.312, 24.636], [9.348, 6.956, 20.667], [8.914, 9.479, 21.036], [2.046, 5.572, 18.585], [5.652, 0.619, 24.69], [3.809, 1.622, 17.147], [4.049, 9.547, 18.717], [10.038, 0.991, 17.81], [7.61, 2.815, 20.619], [6.029, 8.29, 15.956], [0.395, 5.548, 22.88], [3.896, 7.023, 24.265], [0.59, 8.063, 20.508], [9.148, 9.68, 23.158], [5.717, 5.318, 19.14], [7.338, 8.155, 20.564], [9.418, 1.7, 20.57], [7.362, 7.447, 17.192], [7.414, 6.623, 19.179], [9.146, 5.871, 24.698], [0.397, 1.766, 24.268], [5.649, 9.684, 23.162], [5.755, 3.938, 20.925], [5.648, 5.875, 24.694], [2.278, 7.523, 14.66], [2.6, 4.233, 17.037], [9.149, 4.234, 21.017], [7.4, 0.298, 22.87], [5.647, 3.061, 24.642], [9.149, 3.057, 24.65], [2.147, 9.686, 23.158], [2.144, 8.314, 24.631], [0.397, 8.274, 22.678], [7.398, 7.02, 24.267], [0.397, 0.301, 22.872], [9.147, 4.43, 23.175], [7.407, 3.02, 22.689], [5.644, 8.315, 24.637], [2.05, 1.95, 19.931], [3.898, 8.275, 22.678], [3.709, 9.762, 15.6], [7.518, 3.675, 16.855], [2.054, 4.225, 21.142], [0.897, 9.441, 16.382], [3.721, 3.096, 20.566], [5.6, 3.444, 17.777], [7.402, 8.27, 22.68], [3.897, 5.547, 22.882], [7.619, 9.099, 18.624], [3.901, 0.301, 22.874], [5.648, 4.435, 23.172], [2.15, 3.06, 24.642], [6.266, 3.904, 15.34], [7.674, 4.023, 18.99], [8.353, 5.588, 17.139], [0.396, 7.022, 24.264], [2.178, 9.408, 21.069], [3.94, 8.482, 20.432], [9.146, 0.614, 24.688], [7.226, 1.191, 19.49], [7.4, 5.547, 22.881], [2.145, 4.433, 23.171], [3.9, 3.023, 22.685], [5.307, 1.239, 14.802], [7.226, 2.248, 13.838], [5.522, 6.211, 17.351], [3.944, 5.193, 12.341], [7.92, 5.782, 11.535], [2.849, 1.695, 14.501], [0.585, 7.491, 16.136], [7.284, 1.577, 16.784], [1.965, 0.271, 18.115], [0.1, 5.571, 15.536], [0.29, 1.008, 14.384], [9.301, 0.136, 15.73], [4.168, 3.576, 15.991], [4.023, 5.402, 14.803], [4.694, 1.565, 19.777], [7.31, 2.481, 11.679], [0.397, 4.282, 18.989], [5.566, 0.896, 18.054], [3.777, 4.711, 19.337], [2.315, 7.041, 20.051], [2.581, 6.971, 17.202], [5.299, 6.944, 20.315], [4.105, 7.548, 15.575], [9.06, 3.309, 15.44]]}, "structure_after_r2SCAN": {"cell_angstrom": [10.5, 10.5, 30.0], "elements": "O O O O O Si Si O Si Si Si Si O O O O O O Si O O O Si O Si Si O Si Si O O O O O O Si O O O O Si O O O O Si Si Si O O O Si Si Si O O O O O O O Si O O O Si O O Si Si O O Hf Hf O Hf Hf O Hf O O O O O Hf O O O O Hf O O Hf Hf Hf Hf Hf O Hf O O Hf Hf O O O O O O O O Hf O O Hf O Hf O O O O O Hf O O Hf O O O O O Hf O O O O Hf O Hf O O O Hf O O La O La O O Pa O La O O La Pa O O O O Pa O O O O Pa O", "tags": "111000101010110100111100010011000101110011101011010100111101110001110000212121122211121111122121111122212111222222222221211111122122211121121222111111111111111111111111", "positions_angstrom": [[8.529, 10.37, 10.721], [1.876, 8.095, 10.616], [10.309, 6.749, 11.611], [3.056, 2.138, 5.425], [9.836, 2.84, 7.717], [6.588, 8.017, 8.674], [9.482, 5.373, 11.758], [6.633, 6.939, 7.47], [3.081, 8.324, 9.578], [5.746, 5.693, 6.982], [5.651, 2.46, 11.404], [9.728, 3.36, 6.163], [10.135, 8.638, 9.617], [9.758, 8.264, 15.904], [7.892, 8.933, 8.52], [3.115, 0.871, 10.447], [4.562, 0.267, 6.592], [6.863, 2.815, 7.657], [6.938, 7.064, 11.683], [1.934, 3.35, 9.691], [10.38, 9.195, 12.167], [6.487, 7.312, 10.128], [1.737, 2.535, 6.258], [1.404, 1.349, 7.334], [3.181, 6.99, 6.838], [1.084, 4.737, 9.982], [0.522, 5.616, 8.666], [4.098, 9.515, 7.458], [0.323, 8.149, 10.991], [3.807, 10.292, 12.868], [2.936, 9.624, 8.61], [5.341, 8.984, 8.348], [10.031, 4.957, 6.288], [1.925, 2.268, 12.1], [1.696, 6.51, 6.436], [1.908, 1.942, 10.51], [4.19, 8.918, 10.678], [0.952, 6.743, 17.878], [3.284, 7.019, 8.472], [5.412, 4.876, 8.343], [4.356, 0.416, 14.276], [0.548, 1.33, 9.858], [4.734, 3.275, 12.482], [1.871, 3.975, 7.027], [8.485, 0.004, 13.458], [6.883, 3.196, 6.063], [10.69, 4.324, 14.496], [1.781, 2.054, 13.693], [3.531, 8.483, 6.336], [1.638, 3.639, 14.146], [0.426, 2.668, 5.302], [4.162, 10.438, 11.285], [5.512, 3.273, 8.458], [0.095, 1.511, 8.29], [10.135, 4.35, 10.686], [9.724, 4.605, 13.199], [2.081, 5.494, 10.972], [1.07, 9.534, 18.854], [6.562, 4.777, 5.933], [5.549, 0.796, 11.329], [7.85, 8.298, 12.183], [9.013, 9.765, 9.277], [9.449, 0.382, 8.192], [4.343, 6.039, 6.257], [8.344, 2.953, 5.455], [8.781, 9.622, 12.161], [5.167, 2.971, 9.957], [5.656, 6.855, 12.654], [0.892, 5.282, 7.128], [4.426, 1.811, 6.216], [4.299, 2.592, 7.639], [5.72, 2.302, 5.367], [8.196, 1.861, 23.969], [1.314, 3.104, 20.254], [2.943, 0.717, 24.389], [10.019, 5.63, 18.871], [4.695, 1.868, 23.969], [6.512, 9.531, 20.677], [9.872, 0.247, 19.065], [2.94, 5.971, 24.397], [1.192, 3.121, 22.39], [9.943, 8.411, 24.338], [10.21, 7.012, 20.301], [9.736, 9.524, 20.733], [2.833, 5.591, 18.145], [6.448, 0.717, 24.392], [4.798, 1.501, 17.016], [4.777, 9.584, 18.498], [10.792, 1.102, 17.534], [8.396, 2.958, 20.343], [6.955, 8.09, 15.266], [1.19, 5.646, 22.582], [4.69, 7.121, 23.966], [1.382, 8.188, 20.222], [9.943, 9.778, 22.86], [6.481, 5.484, 18.786], [8.077, 8.24, 20.248], [10.253, 1.798, 20.308], [8.088, 7.457, 16.782], [8.235, 6.748, 18.84], [9.94, 5.969, 24.399], [1.192, 1.864, 23.97], [6.444, 9.782, 22.864], [6.556, 4.095, 20.625], [6.442, 5.973, 24.396], [3.098, 7.341, 14.181], [3.388, 4.086, 16.851], [9.946, 4.334, 20.712], [8.195, 0.396, 22.571], [6.442, 3.159, 24.344], [9.944, 3.156, 24.352], [2.942, 9.785, 22.86], [2.94, 8.412, 24.332], [1.192, 8.372, 22.379], [8.193, 7.118, 23.969], [1.192, 0.399, 22.574], [9.942, 4.528, 22.877], [8.202, 3.119, 22.39], [6.439, 8.413, 24.338], [2.871, 2.089, 19.545], [4.694, 8.373, 22.38], [4.476, 9.657, 15.314], [8.18, 3.608, 16.627], [2.853, 4.305, 20.86], [1.609, 9.572, 15.946], [4.534, 3.243, 20.244], [6.252, 3.848, 17.421], [8.198, 8.368, 22.382], [4.692, 5.645, 22.583], [8.265, 9.297, 18.322], [4.696, 0.399, 22.576], [6.443, 4.533, 22.874], [2.945, 3.158, 24.344], [7.003, 3.74, 15.025], [8.464, 4.095, 18.685], [8.843, 5.604, 16.718], [1.191, 7.12, 23.966], [2.97, 9.475, 20.801], [4.681, 8.463, 20.192], [9.942, 0.712, 24.39], [8.062, 1.281, 19.325], [8.195, 5.645, 22.582], [2.94, 4.532, 22.873], [4.695, 3.121, 22.387], [5.635, 1.414, 14.342], [7.959, 2.255, 13.501], [6.134, 6.696, 17.218], [3.731, 5.353, 12.46], [7.903, 5.721, 11.675], [3.086, 1.533, 14.619], [1.376, 7.58, 15.736], [7.844, 1.504, 16.664], [2.688, 0.403, 17.666], [0.639, 5.721, 15.134], [0.47, 1.22, 13.987], [9.85, 0.132, 15.579], [4.916, 3.337, 15.68], [4.723, 5.262, 14.8], [5.57, 1.663, 19.652], [7.217, 2.774, 11.542], [1.182, 4.375, 18.692], [6.374, 0.581, 18.117], [4.545, 4.929, 19.091], [3.057, 7.153, 19.656], [3.293, 6.992, 16.751], [6.174, 7.055, 20.146], [4.967, 7.453, 15.136], [9.781, 3.303, 15.377]]}, "run_times": ["melt and quench of 2 cells with the learned potential PET-MAD, 64 runs (168 atoms): 1,933 to 6,230 s each on 4 vCPUs (AMD EPYC, Intel Xeon).", "r²SCAN relaxation, 128 runs (168 atoms): 371 to 2,107 s each on 16 vCPUs (AMD EPYC, Intel Xeon).", "HSE06 single point, 4 runs (168 atoms): 621 to 896 s each on 16 vCPUs (AMD EPYC, Intel Xeon)."]}